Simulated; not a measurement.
{"material": "amorphous Zr₇₃Hf₁₉Si₈ oxide", "nominal_atomic_percent": {"Hf": 6.33, "O": 66.67, "Si": 2.67, "Zr": 24.33}, "how_its_cells_were_made": "The learned potential PET-MAD-S 1.6 cooled 6 melts of about 100 atoms (starting temperature 3400 to 4100 K) at 76 to 260 K/ps, with its pressure corrected to DFT's, to 45% of their starting temperature, and then to 300 K in a few ps. VASP, in r²SCAN+rVV10 without spin, then relaxed each glass's atoms and volume at 0 K. Springs kept the hot anions from pairing. So fast a quench leaves more disorder than a real glass has, and the composition may really crystallise or unmix.", "cells": 6, "density": {"method": "The volume that VASP's r²SCAN+rVV10 gave after the learned potential's quench.", "known_error": "It was 4% from the measured density (root mean square) in 45 oxide glasses and dense films.", "g_per_cm3": 6.0}, "thermal_conductivity": {"method": "Calculated by the harmonic theory of Allen and Feldman, in r²SCAN+rVV10 without spin, by our plane-wave PAW DFT code. That relaxed each cell's atoms again at its volume, to 0.003 eV/Å, and found its force constants by perturbation theory, at 500 eV and Γ. They were interpolated to 4×4×4 wavevectors, with the long-ranged forces of the Born charges. A mode's diffusivity sums its couplings to the others by the heat flux, and we gave that sum's delta function a Gaussian's standard deviation of 1.1 to 1.2 meV, which is four spacings of the lower half of the modes. The modes have Bose–Einstein statistics, and the structure is frozen at every temperature. Anharmonicity, the long free paths of sound waves, any electrons' heat and a film's interfaces are left out.", "known_error": "It usually reads low, and it failed its check on films. For about 55 bulk oxide glasses at room temperature, it gave a median 0.8 of the measured value, and 0.65 to 1.1 for eight in ten. About a quarter of those were measured as diffusivities, which we multiplied by our own heat capacities. For 19 oxide and nitride films the median was 0.8 too, but that range was 0.5 to 1.6, and it predicted the changes between one laboratory's films no better than assuming none. In–Zn and In–Ga–Zn oxides read 0.45 to 0.75, and no oxide of Hf or Zr could be checked. Other temperatures are nearly unchecked, and the cold values can be much lower still, as Si₃N₄'s was at 100 K.", "numerical_tests": "In tests on three to fourteen oxide cells each, other k-points, a higher cutoff or HSE06 moved the value at 300 K by under 2%. Twice the atoms moved Al₂O₃'s by 2%, and SiO₂'s by −1 ± 8%. VASP's force constants, with our own sum, agreed within 3% in two cells.", "cautions": ["Some of these results are doubtful; see the notes after them."], "at_300_k_w_per_m_k": 0.953, "its_standard_error_over_the_cells": 0.02, "by_cell_at_300_k_w_per_m_k": {"1": 0.99, "2": 0.915, "3": 0.939, "4": 1.02, "5": 0.921, "6": 0.931}, "thermal_diffusivity_at_300_k_mm2_per_s": 0.383, "by_temperature_w_per_m_k": {"100 K": 0.456, "150 K": 0.649, "200 K": 0.787, "250 K": 0.884, "300 K": 0.953, "400 K": 1.04, "500 K": 1.08, "600 K": 1.11}, "notes_on_the_results": {"cautions": ["In cell 4, some interpolated modes away from Γ are imaginary, and are left out."]}}, "minimum_thermal_conductivity": {"method": "Cahill and Pohl's formula, for comparison, with the speeds of sound from Voigt's averages of VASP's r²SCAN+rVV10 elastic constants. For those a learned potential proposed how the ions follow a strain.", "known_error": "For about 75 oxides and nitrides, the value at 300 K was a median 1.0 times the measured one, and 0.7 to 1.6 for eight in ten. Such cells' Young's moduli average about a fifth under the measured ones, so the speeds are probably a tenth low.", "longitudinal_and_transverse_speeds_km_per_s": [5.56, 2.93], "at_300_k_w_per_m_k": 1.0, "at_high_temperature_w_per_m_k": 1.2}, "thermodynamics": {"method": "Our harmonic sums over the same r²SCAN+rVV10 modes of our DFT code, at constant volume.", "known_error": "They weren't checked against measurements. They leave out anharmonicity, expansion, the glass transition and the configurational entropy.", "heat_capacity_j_per_g_k": {"100 K": 0.161, "150 K": 0.251, "200 K": 0.322, "250 K": 0.375, "300 K": 0.414, "400 K": 0.464, "500 K": 0.492, "600 K": 0.509}, "vibrational_entropy_at_300_k_j_per_k_and_mole_of_atoms": 18.7, "zero_point_energy_mev_per_atom": 70.9}, "vibrations": {"method": "Our sums over the same harmonic r²SCAN+rVV10 modes and Allen–Feldman diffusivities of our DFT code, with the cells pooled. A participation ratio is 1 where all atoms share a mode's energy equally.", "known_error": "They weren't checked against measurements. In four cells of various glasses, VASP's wavenumbers agreed within about 5 cm⁻¹ (root mean square). So small a cell describes the lowest band poorly, and overstates a localised mode's participation ratio.", "columns": ["per cent of the modes", "their mean diffusivity in mm²/s", "per cent of the conductivity at 300 K", "their mean participation ratio at Γ", "per cent of the infrared intensity at Γ, by the Born charges of every cell"], "by_wavenumber_per_cm": {"0 to 100": [6.9, 0.675, 16.1, 0.24, 0.9], "100 to 200": [17.6, 0.464, 27.3, 0.33, 5.1], "200 to 300": [17.3, 0.374, 20.1, 0.42, 16.2], "300 to 400": [15.5, 0.318, 13.7, 0.43, 28.4], "400 to 500": [14.8, 0.309, 11.0, 0.37, 22.5], "500 to 600": [11.8, 0.281, 6.8, 0.32, 12.4], "600 to 700": [6.6, 0.274, 2.9, 0.27, 4.5], "700 to 800": [5.4, 0.232, 1.7, 0.19, 3.1], "800 to 900": [2.0, 0.075, 0.2, 0.06, 2.6], "900 to 1000": [1.6, 0.075, 0.1, 0.04, 2.9], "1000 to 1100": [0.6, 0.066, 0.0, 0.03, 1.5]}}, "dielectric_response": {"method": "Perturbation theory in r²SCAN+rVV10 by our DFT code, on a shifted 2×2×2 mesh, with the ions' part from the harmonic modes at Γ. One soft mode can dominate that part in a cell, so these are medians over every cell.", "known_error": "These weren't themselves checked against measurements. In 356 oxide cells both constants were a median 2% above those of a method in VASP, whose static constant erred by about 25% against measured oxides. That one was 1.6 to 1.8 times too high for five of nine films with much La or Zr, and only 0.4 to 0.6 of the four highest measured constants, those of Nb₂O₅, SrTa₂O₆, LaLuO₃ and a bismuth borate.", "electronic_dielectric_constant": 4.44, "static_dielectric_constant": 21.5, "mean_born_charges_e": {"Hf": 5.0, "O": -2.51, "Si": 3.68, "Zr": 5.16}}, "notes_on_the_results": {"remarks": ["1 of the 6 melts showed Bragg peaks at first, and ended amorphous only when cooled again, faster."]}, "run_times": ["r²SCAN+rVV10 relaxation, perturbation theory with a field and Allen–Feldman sums in our DFT code, 6 runs (99 to 102 atoms): 519 to 627 s each on 16 vCPUs (AMD EPYC)."]}